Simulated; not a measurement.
{"formula": "AgWSbO6", "space_group": "P-31c", "property": "orbital make-up of the electronic states", "method": {"name": "r²SCAN, with Löwdin's projections of the states", "program": "our DFT code", "known_error": "In our tests on 61 crystals, our DFT code and VASP agreed within 0.05 eV on a centre and 1 point on a share nine times in ten, but another choice of orbitals often changes a share by 10 to 60% of itself, and typically moves a centre by 0.1 eV, or by 0.3 for an early metal's d and 0.7 for a metal's p."}, "notes": ["Our DFT code projects the states on free atoms' orbitals, made orthogonal by Löwdin's method, and our own script averages over energy, so counts and shares are approximate.", "A shell's centre is the mean energy of the middle 80% of its filled states, over all its element's atoms, and its marks are the means around their 10% and 90% points. Its count includes its share of the bonds, so a formally empty shell has one too.", "What a shell has below the lowest energy that is counted, as in the 2s bands of N, O and F, is left out, so its count can be short.", "Energies are from the valence-band top, and states are counted down to −12 eV, or −17 for Sb 5s. A shell may have gaps between its marks, so its centre is a mean and needn't be a level. Weight in a distant band can pull a mark far out, and the centre too.", "The shares of the highest filled and the lowest empty state are means over any states that are degenerate with them. Those within 0.3 eV can differ, since a flatter band nearby can outweigh that state.", "The rest of the states lies in shells that aren't named, such as most elements' outer s, or in no orbital, as between the atoms. Most metals' empty p shells aren't projected on, so their neighbours' counts and shares take in part of that weight.", "These states are calculated without spin–orbit coupling, which would split Sb 5p and W 5d.", "The remaining notes are on the crystal's structure and ground state.", "r²SCAN puts Cu's and Ag's filled d levels too high, so such a compound's gap is typically 0.8 to 1.5 eV too narrow, and can close."], "values": {"filled_shells": {"Ag 4d": {"electrons_per_atom": 9.9, "centre_eV": -1.19, "lower_mark_eV": -2.9, "upper_mark_eV": -0.3}, "W 5d": {"electrons_per_atom": 3.0, "centre_eV": -5.56, "lower_mark_eV": -7.1, "upper_mark_eV": -2.9}, "Sb 5s": {"electrons_per_atom": 0.7, "centre_eV": -9.09, "lower_mark_eV": -9.5, "upper_mark_eV": -6.0}, "Sb 5p": {"electrons_per_atom": 1.0, "centre_eV": -6.09, "lower_mark_eV": -7.0, "upper_mark_eV": -3.6}, "O 2p": {"electrons_per_atom": 4.9, "centre_eV": -3.9, "lower_mark_eV": -6.7, "upper_mark_eV": -2.0}}, "shares_within_0.3_eV_of_the_valence_band_top_percent": {"Ag 4d": 66, "O 2p": 30, "W 5d": 1, "the rest": 2}, "shares_within_0.3_eV_of_the_conduction_band_bottom_percent": {"W 5d": 47, "O 2p": 23, "Sb 5s": 18, "Ag 4d": 1, "the rest": 11}, "shares_of_the_highest_filled_state_percent": {"Ag 4d": 62, "O 2p": 35, "the rest": 2}, "shares_of_the_lowest_empty_state_percent": {"W 5d": 48, "Sb 5s": 20, "O 2p": 20, "the rest": 12}}, "structure": {"cell": {"a": 5.274, "c": 10.08}, "sites": [["Ag", "2b", 0, 0, 0], ["W", "2c", "1/3", "2/3", 0.25], ["Sb", "2d", "2/3", "1/3", 0.25], ["O", "12i", 0.0087, 0.3894, 0.1432]], "relaxed_in": "r²SCAN", "starting_structure": "a calculated one from the Alexandria database"}, "ground_state": {"method": "r²SCAN", "program": "our DFT code", "energy_above_hull_meV_per_atom": 109, "magnetic_order": "none"}, "run_times": {"this_property": ["Our DFT code, r²SCAN single point with density of states (18 atoms, 147 k-points, 864-point k-mesh for the density of states): 18 s on 16 vCPUs (AMD EPYC)."]}}